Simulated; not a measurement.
{"property": "core-level binding energies and their shifts (XPS)", "surface": "α-cristobalite SiO₂(101) with 4.9 single silanols per nm²", "species": "What this step leaves on the surface.", "step": "Co-reactant's ligand exchange, on α-cristobalite SiO₂(101) with 4.9 single silanols per nm²: first Hf(MeCp)₂Me(OMe) binds at O–H and loses Me as CH₄; and in this step H₂O replaces the grafted group's OMe with OH, releasing MeOH", "equation": "O–Hf(MeCp)₂(OMe)* + H₂O → O–Hf(MeCp)₂(OH)* + MeOH", "notation": "A star marks what is bound to the surface. The atoms before a grafted atom count the surface's hydrogens that its ligands have taken, and it may be bonded to more. MeCp is methylcyclopentadienyl, Me is methyl and OMe is methoxo.", "molecules": ["Hf(MeCp)₂Me(OMe), methoxo(methyl)bis(methylcyclopentadienyl)hafnium", "H₂O, water", "MeOH, methanol"], "structure_from": "r²SCAN+rVV10 in our DFT code relaxed it, after a search with a learned potential. In that functional the step's energy is -0.07 eV, where a negative one is downhill. That doesn't show that the step occurs, and the product may have lower forms.", "series": ["Core levels after a step on several surfaces: first Hf(MeCp)₂Me(OMe) binds at X–H and loses Me as CH₄; and in this step H₂O replaces the grafted group's OMe with OH, releasing MeOH, changing the surface", "Core levels after a step on α-cristobalite SiO₂(101) with 4.9 single silanols per nm²: first M(MeCp)₂Me(OMe) binds at O–H and loses Me as CH₄; and in this step H₂O replaces the grafted group's OMe with OH, releasing MeOH, changing the central atom M", "Core levels after a step on α-cristobalite SiO₂(101) with 4.9 single silanols per nm²: first Hf(MeCp)₂Me(OMe) binds at O–H and loses Me as CH₄; and in this step H₂O replaces the grafted group's L with OH, releasing HL, changing which ligand L reacts", "Core levels after a step on α-cristobalite SiO₂(101) with 4.9 single silanols per nm²: first Hf(MeCp)₂Me(OMe) binds at O–H and loses Me as CH₄; and in this step HY replaces the grafted group's OMe with Y, releasing MeOH, changing the molecule HY"], "slab": "The slab was cut from the bulk crystal, with two sheets of tetrahedra. Its lowest layers are held at the bulk's places, and their cut bonds are capped with H. Its top was annealed with the learned potential PET-MAD-S 1.6, and r²SCAN+rVV10 then chose among several forms. Here its cell has 65 O, 32 Si, 30 H, Hf and 12 C in all, on 1.63 nm², which makes 0.61 of the added species per nm².", "definition": "A binding energy is the energy that takes one electron out of that atom's core shell, with the other electrons relaxed and the nuclei held, as in the main line of an X-ray photoelectron spectrum (XPS). It counts from the clean face's vacuum level, with the substrate's own lines held where they are on the clean face, as spectra are aligned in practice. A measured spectrum counts from the sample's Fermi level, and so lies several eV lower, so it's the distances between the lines here, the substrate's included, that compare with one. A shift is this line less the other, so that a positive one is a higher binding energy. Its initial-state part is the change in the depth of the shell's Kohn–Sham level without a hole, and its final-state part is the rest, which is negative where the hole is better screened. Satellites, multiplets and vibrations are left out.", "method": "Plane-wave PAW DFT in VASP 6.6.1, in r²SCAN, HSE06 and PBEsol, all on that one structure, with a cutoff of 450 eV, real-space projectors, Gaussian smearing of 0.05 eV, the Γ point, and the Coulomb kernel cut off across the vacuum. The PAW files are O, Si_GW, H, Hf_sv_GW and C. Each energy is the difference of two self-consistent total energies, with and without the hole (ΔSCF). The hole is spherical and has no spin, and the rest of the core is frozen. The runs have no spin. The electron leaves the slab. Our own classical correction turns the thin slab, with a hole in every cell, into a thick solid with one hole. It treats the hole as a charge in a layered dielectric (after Komsa and Pasquarello, Phys. Rev. Lett. 110, 095505, 2013), whose permittivity is the slab's own answer to a field in r²SCAN. With a hole the bands' fillings are held, with few or no empty bands, so VASP's warnings of too few bands and of their order are expected. The energy is minimised until a step gains under 3 meV, or for at most 16 steps (twice, if those still gain over 30), in PBEsol from the ground state's orbitals, and then in each other functional from the last one's. That aims at the state which grows out of the ground state, though where the hole pulls an empty level down, electrons can drift into it. Charges are Bader's, from critic2, and count the hole's own. They're only a rough guide to a shift, since a hole makes its atom's basin swell, and the border between two atoms of one element moves easily. So a species' gain of Bader electrons overstates what the hole draws from the slab, most of all where its atom is bonded to the surface. A bond here is a distance within about 0.4 Å of the sum of two covalent radii.", "scale": "The calculation gives only differences, so each functional is made to match one measured line of each element, which no shift depends on: Hf 4f7/2 at 14.2 eV from the Fermi level in hafnium (as given by the X-Ray Data Booklet), with HSE06 made to match r²SCAN on HfCl4 gas instead; O 1s at 539.9 eV in H2O gas (as given by Ozaki et al., 2016); C 1s at 290.84 eV in CH4 gas (as given by Wang and Chong, 2025); Si 2p3/2 at 107.1 eV in SiH4 gas (our estimate from the 107.3 eV that Ozaki et al., 2016 give for Si 2p, which we take for the doublet's centre). ", "known_errors": "Our lab check was on OH, water and small molecules on oxides, half of them on TiO₂. r²SCAN missed 14 measured shifts between two lines of one element in one sample by 0.30 eV on average, or 11% of their mean size (HSE06 by 0.31 eV and PBEsol by 0.29 eV), and by 1.1 at most, and had the right sign in 14 of the 14 of 0.2 eV or more. It missed 4 distances between lines of unlike elements by 0.34 eV on average, or 0.16% (HSE06 by 0.26 eV and PBEsol by 0.53 eV), and by 0.5 at most. That met our own marks. It had no case like this one, with such a species on this sort of substrate, so these values' errors may be larger. A transition metal's own line in a compound is less sure: r²SCAN missed 6 measured shifts of Ti, Cr, Fe and Co between gases by 0.45 eV on average, or 18% (HSE06 by 0.30 eV). The scale of Hf is set in a metallic crystal, and carries over to other materials less well. On such scales r²SCAN's binding energies of gases were off from measurements by -0.1 to +0.1 eV for Sn, -1.2 to -0.3 eV for Ti, -1.1 to -0.3 eV for Cr, +0.3 to +0.4 eV for Fe and +0.2 to +0.9 eV for Co (at most 0.3%), and no other element was tested. A distance between such a line and another element's has that error too, and shifts between like compounds should be surer. On the molecules by which we chose the PAW files, r²SCAN's shifts differed on average from those of all-electron PySCF, whose whole core relaxes, by 0.04 eV for Hf (2%; 3 molecules; 0.25 eV in the final-state part alone), 0.03 eV for O (2%; 8 molecules; 0.05 eV in the final-state part alone), 0.05 eV for C (1%; 10 molecules; 0.03 eV in the final-state part alone) and 0.18 eV for Si (7%; 6 molecules; 0.11 eV in the final-state part alone). In tests on a few insulators and semiconductors, a line moved by 0.03 eV on average and 0.16 at most with the holes twice as far apart, at the same coverage (21 holes, in PBEsol); by 0.03 eV on average and 0.10 at most with a thicker slab (9 holes, in PBEsol); by 0.01 eV on average and 0.08 at most with a finer k-mesh (15 holes, in PBEsol); by 0.03 eV on average and 0.13 at most with a cutoff of 600 eV and exact projectors (9 holes, in r²SCAN). Between our thin slabs of one compound, the distance of the substrate's own lines from each other varies by up to about 0.4 eV (0.7 in SrTiO₃). No shift of a surface species from a free molecule was checked against measurements, and such a one also has the error of the face's vacuum level. The lines are for this coverage, and include the field of the species in the other cells. In three PBEsol tests outside metals, a quarter of the coverage moved a line by 0.14 to 0.37 eV, or 14 to 27% of the species' change to the vacuum level. A line also depends on its structure: bonds 0.02 Å shorter moved one molecule's Hf 4f by 0.22 eV.", "substrate": {"about": "Its own lines are of a hole on one atom near the clean slab's middle, which is only 4 Å under its outermost atoms, moved by their initial-state shifts to the mean of that element's atoms there.", "binding_energy_eV": {"Si 2p3/2": {"r²SCAN": 108.64, "HSE06": 108.69, "PBEsol": 108.4}, "O 1s": {"r²SCAN": 537.97, "HSE06": 537.95, "PBEsol": 537.94}}, "electronic_permittivity_in_the_slab's_middle_in_r²SCAN": 2.2, "change_of_the_vacuum_level_from_the_clean_face's_in_r²SCAN_eV": -0.95}, "lines": [{"line": "Hf 4f7/2", "atom": "Hf1", "which_is": "Hf in C12H15HfO, bonded to O and 10 C, and to O of the surface", "atoms_like_it_with_itself": 1, "bond_lengths_ang": {"O": [2.04], "C": "2.48 to 2.57", "surface O": [1.98]}, "height_over_the_clean_face's_outermost_heavy_atom_ang": 2.0, "binding_energy_eV": {"r²SCAN": 21.95, "HSE06": 21.84, "PBEsol": 21.67}, "shifts": [{"from": "free Hf(MeCp)2Me(OMe)'s Hf bonded to O and 11 C", "eV": {"r²SCAN": 1.12, "HSE06": 1.15, "PBEsol": 1.05}, "initial-state_part_in_r²SCAN_eV": 1.62, "final-state_part_in_r²SCAN_eV": -0.5}], "in_r²SCAN": {"bader_charge_without_and_with_the_hole_e": [2.33, 2.28], "species'_gain_of_bader_electrons_with_the_hole": 0.19, "correction_for_the_hole's_images_already_included_eV": 2.28}}, {"line": "O 1s", "atom": "O2", "which_is": "O in C12H15HfO, bonded to H and Hf", "atoms_like_it_with_itself": 1, "bond_lengths_ang": {"H": [0.96], "Hf": [2.04]}, "hydrogen_bonds": ["accepted from O, 1.89 Å from the H", "accepted from O, 1.74 Å from the H"], "height_over_the_clean_face's_outermost_heavy_atom_ang": 1.4, "binding_energy_eV": {"r²SCAN": 537.47, "HSE06": 537.41, "PBEsol": 537.53}, "shifts": [{"from": "the substrate's own line", "eV": {"r²SCAN": -0.5, "HSE06": -0.54, "PBEsol": -0.42}, "initial-state_part_in_r²SCAN_eV": -0.09, "final-state_part_in_r²SCAN_eV": -0.41}, {"from": "free H2O's O bonded to 2 H", "eV": {"r²SCAN": -2.43, "HSE06": -2.49, "PBEsol": -2.37}, "initial-state_part_in_r²SCAN_eV": 0.49, "final-state_part_in_r²SCAN_eV": -2.92}], "in_r²SCAN": {"bader_charge_without_and_with_the_hole_e": [-1.28, null], "species'_gain_of_bader_electrons_with_the_hole": 0.14, "correction_for_the_hole's_images_already_included_eV": 2.23}}, {"line": "C 1s", "atom": "C3", "which_is": "C in C12H15HfO, bonded to H, 2 C and Hf", "atoms_like_it_with_itself": 8, "bond_lengths_ang": {"H": [1.08], "C": [1.41, 1.42], "Hf": [2.51]}, "height_over_the_clean_face's_outermost_heavy_atom_ang": 3.6, "binding_energy_eV": {"r²SCAN": 290.22, "HSE06": 290.31, "PBEsol": 290.28}, "shifts": [{"from": "free Hf(MeCp)2Me(OMe)'s C bonded to H, 2 C and Hf (the mean of 8 such atoms, at 289.80 eV in r²SCAN, which lie from 289.61 to 289.94)", "eV": {"r²SCAN": 0.42, "HSE06": 0.43, "PBEsol": 0.38}, "initial-state_part_in_r²SCAN_eV": 0.94, "final-state_part_in_r²SCAN_eV": -0.52}], "in_r²SCAN": {"bader_charge_without_and_with_the_hole_e": [-0.21, -1.29], "species'_gain_of_bader_electrons_with_the_hole": 0.1, "range_of_the_like_atoms'_initial-state_shifts_from_this_one_eV": [-0.2, 0.23], "correction_for_the_hole's_images_already_included_eV": 2.32}}, {"line": "C 1s", "atom": "C4", "which_is": "C in C12H15HfO, bonded to 3 C and Hf", "atoms_like_it_with_itself": 2, "bond_lengths_ang": {"C": [1.41, 1.42, 1.49], "Hf": [2.57]}, "height_over_the_clean_face's_outermost_heavy_atom_ang": 2.5, "binding_energy_eV": {"r²SCAN": 290.5, "HSE06": 290.61, "PBEsol": 290.58}, "shifts": [{"from": "free Hf(MeCp)2Me(OMe)'s C bonded to 3 C and Hf", "eV": {"r²SCAN": 0.5, "HSE06": 0.52, "PBEsol": 0.46}, "initial-state_part_in_r²SCAN_eV": 1.02, "final-state_part_in_r²SCAN_eV": -0.52}], "in_r²SCAN": {"bader_charge_without_and_with_the_hole_e": [-0.16, -1.27], "species'_gain_of_bader_electrons_with_the_hole": 0.09, "range_of_the_like_atoms'_initial-state_shifts_from_this_one_eV": [0.0, 0.16], "correction_for_the_hole's_images_already_included_eV": 2.29}}, {"line": "C 1s", "atom": "C5", "which_is": "C in C12H15HfO, bonded to 3 H and C", "atoms_like_it_with_itself": 2, "bond_lengths_ang": {"H": [1.09, 1.09, 1.09], "C": [1.49]}, "height_over_the_clean_face's_outermost_heavy_atom_ang": 2.6, "binding_energy_eV": {"r²SCAN": 290.68, "HSE06": 290.71, "PBEsol": 290.64}, "shifts": [{"from": "free Hf(MeCp)2Me(OMe)'s C bonded to 3 H and C", "eV": {"r²SCAN": 0.19, "HSE06": 0.21, "PBEsol": 0.14}, "initial-state_part_in_r²SCAN_eV": 0.7, "final-state_part_in_r²SCAN_eV": -0.51}], "in_r²SCAN": {"bader_charge_without_and_with_the_hole_e": [0.05, -1.12], "species'_gain_of_bader_electrons_with_the_hole": 0.07, "range_of_the_like_atoms'_initial-state_shifts_from_this_one_eV": [0.0, 0.35], "correction_for_the_hole's_images_already_included_eV": 2.3}}, {"line": "O 1s", "atom": "O6", "which_is": "surface O bonded to Si, and to Hf of the species", "atoms_like_it_with_itself": 1, "bond_lengths_ang": {"Si": [1.6], "species Hf": [1.98]}, "height_over_the_clean_face's_outermost_heavy_atom_ang": 0.1, "binding_energy_eV": {"r²SCAN": 536.47, "HSE06": 536.42, "PBEsol": 536.55}, "shifts": [{"from": "the substrate's own line", "eV": {"r²SCAN": -1.51, "HSE06": -1.53, "PBEsol": -1.39}, "initial-state_part_in_r²SCAN_eV": -0.76, "final-state_part_in_r²SCAN_eV": -0.75}], "in_r²SCAN": {"bader_charge_without_and_with_the_hole_e": [-1.46, -0.84], "correction_for_the_hole's_images_already_included_eV": 2.17}}], "agreement_of_the_functionals": {"shifts_whose_sign_they_agree_on": 7, "shifts_whose_sign_they_disagree_on": 0, "their_mean_span": "0.09 eV, or 10% of the shifts' mean size"}, "clean_face's_top_atoms'_binding_energies_in_r²SCAN_eV": ["O bonded to H and Si, 0.3 Å deep: 538.52", "O bonded to 2 Si, 1.3 Å deep: 538.13", "O bonded to 2 Si, 1.9 Å deep: 538.04", "O bonded to 2 Si, 2.9 Å deep: 537.98"], "structure": {"about": "In Å, with z along the outward normal. The atoms with lines are numbered, and the rest of the species and the slab's nearest atoms follow.", "cell_ang": [[12.857, 0.0, 0.0], [-2.052, 12.692, 0.0], [0.0, 0.0, 24.0]], "atoms": ["Hf1 0.00 0.00 0.00", "O2 -1.88 0.60 -0.52", "C3 0.67 1.80 1.62", "C4 0.04 2.51 0.57", "C5 -1.19 3.34 0.68", "O6 0.56 -0.59 -1.81", "C 0.81 2.31 -0.60", "C 1.96 1.55 -0.26", "C 1.87 1.22 1.11", "H 0.32 1.75 2.64", "H -1.63 3.54 -0.30", "H -0.94 4.31 1.13", "H -1.95 2.88 1.31", "H 0.58 2.71 -1.58", "H 2.73 1.23 -0.94", "H 2.60 0.66 1.67", "C -0.66 -1.21 2.11", "C -1.48 -1.79 1.11", "C -2.97 -1.79 1.08", "C -0.62 -2.44 0.19", "C 0.71 -2.29 0.64", "C 0.69 -1.54 1.83", "H -1.01 -0.64 2.96", "H -3.38 -0.91 1.59", "H -3.35 -2.66 1.61", "H -3.35 -1.83 0.06", "H -0.92 -2.94 -0.72", "H 1.59 -2.66 0.13", "H 1.55 -1.27 2.43", "H -2.64 0.21 -0.07", "Si 0.78 -0.03 -3.29", "H -2.71 1.83 -1.43", "H -2.47 -0.55 -1.90", "O -3.14 -1.17 -2.23", "O 2.06 0.97 -3.29", "H 1.74 -4.17 -1.92", "O -3.33 2.45 -1.89", "O -0.55 0.82 -3.71", "O 0.97 -1.19 -4.40", "O 0.83 -4.34 -2.20", "O 0.82 4.24 -3.98", "O -1.69 4.08 -3.26", "Si -2.97 3.09 -3.33", "Si 3.11 1.72 -4.25", "O -2.24 -3.12 -3.82", "O 2.58 5.33 -2.29", "Si 2.36 4.64 -3.76", "O 4.12 -3.99 -1.94", "O 4.58 1.10 -3.98", "O 3.23 3.29 -3.88"]}, "run_times": ["the ground state of a slab in VASP, in PBEsol and then r²SCAN and then HSE06, with its answer to a field (140 atoms): 2,171 s on 16 vCPUs (AMD EPYC).", "a core hole of a slab in VASP, in PBEsol and then r²SCAN and then HSE06, 6 runs (140 atoms): 763 to 1,464 s each on 16 vCPUs (AMD EPYC, Intel Xeon)."]}